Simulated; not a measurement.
{"formula": "Rb2GdIrO6", "space_group": "Fm-3m", "property": "Mössbauer parameters", "of": {"nucleus": "155Gd"}, "method": {"name": "r²SCAN", "program": "dft", "known_error": "In our tests its isomer shifts missed 17 measured ones by 0.02 mm/s on average, of a range of 0.7."}, "notes": ["The parameters are for atoms at rest. Velocities are for the γ ray of 86.5 keV. The coupling is eQVzz, for the ground level's tabulated quadrupole moment Q of +1270 mb (Stone, IAEA, INDC(NDS)-0833, 2021).", "The isomer shift is against a source in SmPd₃, from the density at the nucleus by a straight line that is fitted to the measured shifts of 17 sites. Thirteen of those sites are in closely related silicides, and none is in an oxide. In our tests on three metals, Vzz was 0.4 to 1.6 times the measured one.", "Spin–orbit coupling is left out, which can move the gradients at and beside Gd and Ir. In our tests it moved some heavy elements' by next to nothing, and Bi's in Bi₂Se₃ by over half.", "The gradients are those of the magnetic state, whose order, uneven filling of the orbitals or slight distortion can give a site a gradient or an asymmetry that the structure's symmetry forbids.", "The remaining notes are on the crystal's structure and ground state.", "Without a U, r²SCAN can turn an insulating oxide or halide with moments into a metal.", "The magnetic orders were compared without spin–orbit coupling, which is strong on Ir, and can change which is lowest.", "r²SCAN can give a metal moments that are too large, or that the real one lacks, and can choose the wrong order."], "caution": "The crystal's structure or ground state is in some doubt; see the notes after the results.", "values": {"sites": {"Gd": {"isomer_shift_mm_per_s": 0.54, "quadrupole_coupling_mm_per_s": -0.13, "Vzz_1e21_V_per_m2": -0.29, "asymmetry": 0, "Vzz_axis": "along ⟨111⟩"}}}, "structure": {"cell": {"a": 8.38}, "sites": [["Rb", "8c", 0.25, 0.25, 0.25], ["Gd", "4a", 0, 0, 0], ["Ir", "4b", 0.5, 0.5, 0.5], ["O", "24e", 0.2733, 0, 0]], "relaxed_in": "r²SCAN", "starting_structure": "a guess, made by putting other elements into another crystal's structure, and relaxing or resizing it with learned potentials"}, "ground_state": {"method": "r²SCAN", "program": "dft", "energy_above_hull_meV_per_atom": 5, "magnetic_order": "antiferromagnetic", "kind_of_order_is_decided_in_this_method": false}, "notes_on_the_results": {"notes": ["No hyperfine field is given, since in our tests at Eu and Gd its contact part was 3 to 8 times the whole measured field.", "The structure's symmetry would allow no gradient at Gd, but the magnetic order, or a distortion too slight to be shown, breaks that symmetry.", "The remaining notes are on the crystal's structure and ground state.", "The magnetic order is undecided, since the lowest states are too close to rank with confidence.", "The Ir ions lie on a symmetry axis and, by a rough count from the net moment, may have their d level partly filled. Uniform strains that split it led to no clearly lower state, but no run started from a Jahn–Teller distortion that alternates from ion to ion. So r²SCAN could have missed a gap that needs such a distortion, or an order of the orbitals or charges."]}, "run_times": {"this_property": ["r²SCAN single point with electric field gradients, 2 runs (20 atoms, spin-polarised): 96 s (338 k-points) and 3.8 min (864 k-points) on 16 vCPUs (Intel Xeon)."]}}